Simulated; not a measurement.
{"material": "amorphous SiO₂/largely crystalline HfO₂ with an oxide layer of Gd", "family": "dipole layers between amorphous silica and largely crystalline hafnia", "design": {"dopant": "Gd", "codopant": null, "share": 50}, "added_cations_1e14_per_cm2": {"Gd": 7.26}, "method": "Learned potentials made this structure. NEP89 quenched the two films, and PET-MAD relaxed them, and then, with every mass set to 25 u, melted the middle of the stack at 5000 K, held it at 3200 K for 4.5 ps, cooled it to 1400 K in 9 ps and then to 100 K, and relaxed it. r²SCAN in VASP at 420 eV (PAW, Γ point, dipole correction) then relaxed it for up to 12 steps, towards 0.12 eV/Å. Atoms tagged 0 stayed where the potentials put them, and those tagged 2 moved as one body. A threshold shift is the vacuum step of a blank, which is the same stack with a layer of HfO₂, less this stack's. The learned potential is poor for open 4f shells, so it melted Y in place of Gd, and only the DFT relaxation tells the two apart. There Gd is trivalent, with its 4f electrons held in the core, so their levels are left out of the gap. Our DFT code has no PAW file of Eu, Gd or Yb with 4f in the core, so VASP calculated these cells. The undoped ones are our DFT code's.", "check_against_measurements": "This method missed its check: for six elements, differences between mean shifts were 0.32 V off, where 0.25 was allowed and predicting no change gives 0.44. That supports a large change's direction, and not its size. The other quantities are unchecked. Measured with Gd alone, in other stacks: about −0.35 V from a cap of unknown dose, though +0.11 V without the gate's silicon overlayer (Caraveo-Frescas et al., Applied Physics Letters, 2012).", "limits": "There is no silicon channel, gate metal or fixed charge, and the layer was put at the interface by hand. The potentials have no explicit long-range electrostatics. PET-MAD's energies favour large dipoles more than r²SCAN's do, so it probably exaggerates differences between layers. The slab's free faces can set its gap. The melt's height is fixed by an assumed volume for each oxide, which the added thickness mostly repeats.", "note": "This is one small glass. Its step scatters from glass to glass by 0.6 to 1.2 V, depending on the layer, so only the mean of many is a prediction. A state's shares are of its weight inside VASP's PAW spheres, and another division would give other shares.", "zero_of_the_shifts": "The blank only adds HfO₂ to HfO₂, which should shift nothing, yet its vacuum step lies 0.26 ± 0.05 V from that of the stack with no layer, for an unknown cause. So the zero of these shifts is unsure by about that much, and those from the blank were mostly more negative than the measured ones.", "threshold_shift_of_all_cells_V": {"mean": -0.396, "standard_error": 0.07, "cells": 127, "mean_from_the_stack_with_no_layer": -0.132}, "r2SCAN": {"vacuum_step_hafnia_less_silica_eV": -0.005, "slab_gap_eV": 3.725, "highest_filled_state_shares": {"O": 0.89, "Si": 0.0, "Hf": 0.07, "Gd": 0.04}, "lowest_empty_state_shares": {"O": 0.41, "Si": 0.24, "Hf": 0.07, "Gd": 0.29}, "threshold_shift_V": -1.583, "largest_force_left_eV_per_angstrom": 0.099, "dopants": {"Gd": {"effective_coordination_number": 4.76, "oxygen_bond_angstrom": 2.25, "share_of_its_oxygens_on_Si": 0.16, "share_of_its_oxygens_on_Hf": 0.72}}, "Si_O_Si_bridges": 46, "oxygens_on_one_Si": 4, "O_O_bonds": 0}, "structure_from_the_learned_potentials": {"cell_angstrom": [10.5, 10.5, 29.0], "elements": "O Si O O Si O O O O O O O Si Si O O Si Si O O Si O O O O O O Si Si O Si Si O Si Si Si O Si O O O Si Si O O O O O Si Si O O Si Si O O O O O O Si O O O O Si O O O O Si O O O O Hf O O Hf O O O O O O O Hf O O O O O O Hf O O O O Hf O O O Hf Hf O O Hf Hf O O O O O O O O Hf O Hf O Hf Hf O Hf O Hf O Hf O Hf Hf O Hf O O Hf O Hf Hf O O Hf O Hf Gd O O O O O O O Gd Gd O O Gd Gd Gd O O Gd Gd O", "tags": "11101010001001110000010010011111101100010101111100010010000101001011001012222211221111222121212211221211112221111112122212222121211121212221121111111111111111111111", "positions_angstrom": [[2.164, 2.761, 9.477], [1.504, 7.695, 13.043], [10.464, 1.593, 10.423], [10.174, 3.996, 5.087], [6.417, 1.776, 11.734], [6.128, 1.006, 5.565], [5.852, 1.524, 10.195], [4.032, 7.667, 8.188], [0.287, 7.834, 7.403], [8.171, 8.088, 7.752], [1.102, 7.232, 14.538], [9.475, 1.37, 5.478], [5.433, 10.312, 6.459], [3.133, 4.056, 9.352], [9.786, 8.452, 9.778], [8.977, 10.226, 11.455], [9.619, 8.668, 8.152], [2.504, 10.096, 6.721], [2.319, 4.42, 5.465], [2.261, 8.677, 5.918], [0.765, 8.012, 5.858], [6.891, 7.162, 9.794], [1.303, 0.606, 6.348], [10.314, 9.224, 5.248], [5.736, 8.073, 12.178], [5.412, 8.695, 6.142], [7.575, 3.194, 5.389], [2.303, 6.5, 10.662], [4.177, 8.214, 11.715], [2.139, 5.293, 9.682], [6.844, 7.115, 11.396], [8.942, 1.139, 10.611], [10.226, 4.055, 9.645], [4.936, 7.294, 6.884], [5.142, 4.578, 11.858], [0.777, 3.012, 10.358], [6.409, 2.52, 7.691], [6.594, 1.3, 8.752], [6.242, 6.45, 7.331], [4.364, 4.185, 10.44], [8.523, 5.543, 8.311], [9.479, 8.708, 11.342], [10.264, 0.127, 6.132], [8.139, 1.04, 9.211], [1.249, 3.556, 11.751], [0.163, 8.544, 12.493], [6.442, 5.602, 11.79], [3.872, 6.73, 11.083], [9.132, 2.937, 5.795], [0.816, 5.0, 5.719], [6.099, 10.469, 7.942], [1.95, 7.87, 9.878], [6.217, 2.586, 6.066], [9.75, 4.507, 8.184], [1.479, 6.394, 12.052], [9.269, 3.171, 7.399], [0.504, 5.069, 7.317], [4.152, 6.164, 6.008], [0.719, 6.55, 5.155], [4.072, 9.222, 10.44], [3.755, 4.588, 6.238], [4.279, 5.008, 13.159], [2.544, 9.824, 8.313], [3.454, 4.271, 7.802], [8.327, 7.646, 11.933], [7.463, 6.754, 8.324], [5.796, 3.164, 12.321], [8.05, 2.067, 11.6], [3.888, 0.28, 6.318], [4.923, 3.544, 5.74], [3.195, 8.657, 9.172], [9.679, 10.195, 7.595], [9.139, 0.727, 20.249], [2.678, 2.47, 21.893], [10.452, 2.462, 22.088], [4.082, 7.712, 22.383], [2.71, 0.713, 23.844], [7.961, 0.714, 23.844], [10.053, 7.748, 18.373], [2.007, 4.352, 15.54], [10.446, 5.959, 22.092], [7.956, 4.213, 23.859], [3.396, 5.677, 18.003], [6.897, 3.86, 18.799], [1.338, 0.755, 19.993], [9.039, 2.368, 18.05], [9.328, 4.209, 22.384], [2.706, 4.211, 23.854], [0.271, 0.707, 23.903], [3.538, 9.645, 18.124], [2.669, 5.956, 21.896], [3.681, 2.146, 14.658], [7.919, 5.956, 21.898], [7.759, 5.798, 19.701], [7.928, 2.472, 21.898], [10.452, 9.457, 22.084], [3.887, 0.685, 20.241], [5.783, 4.456, 16.397], [1.419, 2.461, 23.476], [7.958, 7.71, 23.849], [0.132, 0.719, 16.33], [5.517, 7.716, 23.913], [4.972, 0.546, 18.487], [10.45, 0.828, 18.349], [6.01, 0.434, 16.585], [1.456, 4.225, 19.974], [4.082, 4.213, 22.383], [6.67, 2.465, 23.48], [5.198, 9.461, 22.091], [1.366, 2.301, 18.07], [5.918, 6.156, 18.986], [8.833, 5.893, 18.099], [8.639, 7.761, 20.028], [4.046, 4.129, 20.207], [4.104, 2.412, 18.127], [0.267, 7.71, 23.908], [4.956, 4.352, 18.386], [5.522, 0.713, 23.906], [9.334, 7.708, 22.38], [5.514, 4.213, 23.912], [7.675, 9.737, 19.847], [4.087, 0.715, 22.379], [2.706, 7.71, 23.851], [6.666, 5.962, 23.483], [5.203, 2.466, 22.09], [8.065, 2.506, 19.745], [5.195, 5.964, 22.097], [2.161, 6.144, 16.204], [2.676, 9.46, 21.895], [2.199, 6.02, 19.764], [7.45, 9.394, 16.558], [6.34, 7.824, 16.234], [1.418, 9.457, 23.476], [7.928, 5.81, 14.922], [7.928, 9.46, 21.896], [2.485, 2.514, 19.746], [0.264, 4.208, 23.91], [9.338, 0.709, 22.378], [6.668, 9.462, 23.478], [1.008, 7.628, 20.084], [6.18, 9.197, 18.646], [1.414, 5.957, 23.48], [3.637, 7.695, 20.093], [2.26, 9.403, 19.772], [5.702, 6.077, 14.947], [8.939, 4.238, 20.349], [8.708, 9.85, 18.158], [1.036, 6.511, 17.79], [2.965, 8.448, 12.818], [0.769, 9.401, 18.334], [7.888, 2.527, 15.203], [6.124, 0.742, 12.898], [2.416, 3.562, 13.491], [5.787, 1.777, 14.805], [3.861, 6.997, 15.805], [9.256, 8.02, 16.557], [1.952, 2.021, 16.044], [9.466, 1.193, 14.59], [9.146, 7.541, 14.572], [0.794, 2.238, 14.226], [8.29, 9.684, 14.769], [8.037, 4.194, 16.637], [4.715, 7.692, 17.924], [6.6, 1.021, 19.666]]}, "structure_after_r2SCAN": {"cell_angstrom": [10.5, 10.5, 29.0], "elements": "O Si O O Si O O O O O O O Si Si O O Si Si O O Si O O O O O O Si Si O Si Si O Si Si Si O Si O O O Si Si O O O O O Si Si O O Si Si O O O O O O Si O O O O Si O O O O Si O O O O Hf O O Hf O O O O O O O Hf O O O O O O Hf O O O O Hf O O O Hf Hf O O Hf Hf O O O O O O O O Hf O Hf O Hf Hf O Hf O Hf O Hf O Hf Hf O Hf O O Hf O Hf Hf O O Hf O Hf Gd O O O O O O O Gd Gd O O Gd Gd Gd O O Gd Gd O", "tags": "11101010001001110000010010011111101100010101111100010010000101001011001012222211221111222121212211221211112221111112122212222121211121212221121111111111111111111111", "positions_angstrom": [[2.074, 2.726, 9.384], [1.371, 7.641, 13.021], [10.412, 1.543, 10.437], [10.174, 3.996, 5.087], [6.34, 1.742, 11.706], [6.128, 1.006, 5.565], [5.814, 1.534, 10.154], [4.032, 7.667, 8.188], [0.287, 7.834, 7.403], [8.171, 8.088, 7.752], [0.875, 7.162, 14.479], [9.475, 1.37, 5.478], [5.433, 10.312, 6.459], [3.056, 4.02, 9.328], [9.752, 8.44, 9.77], [8.869, 10.188, 11.439], [9.619, 8.668, 8.152], [2.504, 10.096, 6.721], [2.319, 4.42, 5.465], [2.261, 8.677, 5.918], [0.765, 8.012, 5.858], [6.848, 7.167, 9.771], [1.303, 0.606, 6.348], [10.314, 9.224, 5.248], [5.648, 7.981, 12.183], [5.412, 8.695, 6.142], [7.575, 3.194, 5.389], [2.214, 6.469, 10.62], [4.087, 8.154, 11.729], [2.065, 5.263, 9.639], [6.764, 7.059, 11.372], [8.886, 1.112, 10.629], [10.162, 4.013, 9.64], [4.936, 7.294, 6.884], [5.053, 4.522, 11.82], [0.72, 2.958, 10.317], [6.409, 2.52, 7.691], [6.594, 1.3, 8.752], [6.242, 6.45, 7.331], [4.274, 4.119, 10.415], [8.523, 5.543, 8.311], [9.396, 8.679, 11.325], [10.264, 0.127, 6.132], [8.128, 1.04, 9.204], [1.209, 3.541, 11.674], [0.094, 8.546, 12.439], [6.36, 5.532, 11.692], [3.78, 6.69, 11.051], [9.132, 2.937, 5.795], [0.816, 5.0, 5.719], [6.099, 10.469, 7.942], [1.896, 7.837, 9.814], [6.217, 2.586, 6.066], [9.75, 4.507, 8.184], [1.362, 6.369, 11.992], [9.269, 3.171, 7.399], [0.504, 5.069, 7.317], [4.152, 6.164, 6.008], [0.719, 6.55, 5.155], [4.007, 9.184, 10.468], [3.755, 4.588, 6.238], [4.17, 4.974, 13.089], [2.544, 9.824, 8.313], [3.454, 4.271, 7.802], [8.246, 7.605, 11.898], [7.463, 6.754, 8.324], [5.71, 3.117, 12.299], [7.981, 2.032, 11.612], [3.888, 0.28, 6.318], [4.923, 3.544, 5.74], [3.164, 8.635, 9.172], [9.679, 10.195, 7.595], [8.686, 0.758, 20.131], [2.173, 2.502, 21.753], [9.948, 2.494, 21.947], [3.578, 7.743, 22.243], [2.206, 0.745, 23.704], [7.457, 0.745, 23.704], [9.66, 7.716, 18.318], [1.745, 4.251, 15.534], [9.941, 5.99, 21.952], [7.451, 4.244, 23.718], [2.991, 5.67, 17.906], [6.464, 3.872, 18.71], [0.883, 0.784, 19.866], [8.603, 2.375, 17.955], [8.824, 4.24, 22.243], [2.202, 4.242, 23.713], [-0.233, 0.739, 23.762], [3.077, 9.716, 17.982], [2.165, 5.988, 21.756], [3.45, 2.06, 14.57], [7.415, 5.988, 21.757], [7.316, 5.818, 19.6], [7.424, 2.504, 21.757], [9.948, 9.488, 21.944], [3.427, 0.705, 20.107], [5.418, 4.443, 16.314], [0.915, 2.493, 23.335], [7.454, 7.741, 23.708], [-0.267, 0.681, 16.232], [5.013, 7.748, 23.773], [4.553, 0.562, 18.392], [10.006, 0.841, 18.246], [5.673, 0.417, 16.527], [1.012, 4.254, 19.813], [3.578, 4.244, 22.242], [6.166, 2.496, 23.34], [4.694, 9.493, 21.951], [0.923, 2.309, 17.95], [5.487, 6.148, 18.862], [8.435, 5.921, 18.033], [8.2, 7.788, 19.919], [3.587, 4.144, 20.07], [3.682, 2.413, 17.989], [-0.237, 7.742, 23.768], [4.544, 4.347, 18.278], [5.017, 0.744, 23.765], [8.829, 7.739, 22.24], [5.01, 4.244, 23.772], [7.239, 9.768, 19.722], [3.583, 0.746, 22.239], [2.202, 7.741, 23.71], [6.161, 5.993, 23.343], [4.699, 2.497, 21.95], [7.616, 2.519, 19.646], [4.691, 5.996, 21.956], [1.84, 6.051, 16.169], [2.172, 9.492, 21.754], [1.772, 6.033, 19.653], [7.113, 9.378, 16.442], [5.959, 7.846, 16.161], [0.914, 9.489, 23.335], [7.635, 5.813, 14.854], [7.424, 9.492, 21.756], [2.03, 2.544, 19.612], [-0.24, 4.24, 23.769], [8.834, 0.74, 22.238], [6.164, 9.493, 23.337], [0.559, 7.624, 19.965], [5.723, 9.223, 18.592], [0.91, 5.988, 23.339], [3.169, 7.735, 19.962], [1.811, 9.445, 19.646], [5.39, 6.085, 14.869], [8.478, 4.259, 20.225], [8.266, 9.916, 18.046], [0.641, 6.525, 17.659], [2.86, 8.364, 12.823], [0.311, 9.417, 18.249], [7.635, 2.534, 15.059], [5.996, 0.654, 12.795], [2.256, 3.537, 13.504], [5.556, 1.701, 14.724], [3.484, 6.963, 15.693], [8.85, 8.037, 16.51], [1.699, 1.83, 15.993], [9.182, 1.168, 14.414], [8.906, 7.511, 14.518], [0.605, 2.132, 14.119], [7.951, 9.643, 14.662], [7.692, 4.167, 16.578], [4.286, 7.723, 17.808], [6.163, 1.052, 19.545]]}, "run_times": ["melt and quench of 2 cells with the learned potential PET-MAD, 64 runs (164 atoms): 2,354 to 4,982 s each on 4 vCPUs (AMD EPYC, Intel Xeon).", "r²SCAN relaxation in VASP, 128 runs (164 atoms): 1,077 to 14,718 s each on 16 vCPUs (AMD EPYC, Intel Xeon).", "HSE06 single point in VASP, 4 runs (164 atoms): 1,086 to 1,858 s each on 16 vCPUs (AMD EPYC)."]}